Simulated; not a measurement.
{"film": "amorphous La₂Hf₂O₇", "guest": "Ru", "charge": "0", "method": "Plane-wave PAW DFT in our DFT code, at Γ, in fixed periodic cells with one added atom of the guest. Many starts were proposed by a learned potential, and r²SCAN found every structure here, with a cutoff of 330 eV, coarse grids and a held total spin. Energies are single points at those structures, with a free spin and the program's search for lower electronic states, in r²SCAN, r²SCAN+rVV10 and PBEsol at 570 eV, and in HSE06 and DD-PBE0 at 510 eV. (The cutoffs are smooth, and the program's warnings quote their upper ends, 10% higher.) Another method may prefer another site, spin or path than r²SCAN's. DD-PBE0 is PBE0 with 1/ε∞ of exact exchange, here 0.24. A full shell with a wide gap was tested for a magnetic state only in r²SCAN. There is no spin–orbit coupling, and no thermal or zero-point term. A cell's highest filled and lowest empty Kohn–Sham levels are given where they lie at the guest, shifted for its images, which can put them outside the gap.", "cells": "The film is modelled by 6 periodic cells, with no surface, which were chosen from 8 for a low energy and a wide gap. First the learned potential PET-MAD-S 1.6 quenched them from the melt at a median rate of about 80 K/ps, with springs to keep hot anions from pairing. r²SCAN, in an earlier build of our DFT code, then aged each by keeping whichever of over 100 local disturbances lowered it, and r²SCAN+rVV10 relaxed it to zero stress. This record uses 2 of them.", "check_against_measurements": "This film and charge haven't been checked. In the method's main check, which it missed, singly charged ions' barriers in SiO₂ and As₂Se₃ were about a quarter too low. Six looser comparisons were from 56% too low to 31% too high, and four disputed or doubtful measurements were missed by factors of 2 to 9.", "known_errors": "Cells' barriers scatter by a median 21% of their mean. A missed chain leaves a barrier too high, and a missed site too low. Searched twice as hard from another seed, 11 barriers under 2.8 eV moved by a mean of 7% (37% at worst). Higher ones are usually too high: 11 moved by a mean of 12% (39% at worst), mostly downwards. The RPA, at r²SCAN's structures, differed from 113 full shells' barriers by a mean of 4%, and VASP's r²SCAN from 14 barriers by 1%. In cells four times as large, 9 barriers at charge +1 moved by a mean of 1.4%, and 3 other saddles weren't found again. Real films have rarer and deeper traps, and other defects, than a few small cells do.", "film_alone": {"atoms_in_a_cell": {"Hf": 20, "La": 20, "O": 70}, "density_g_per_cm3": 7.73, "r²SCAN_permittivity_at_Γ_as_a_median_of_three_cells": {"static": 21.91, "optical": 4.13}, "gap_at_Γ_eV": {"r²SCAN": 4.1, "r²SCAN+rVV10": 4.03, "PBEsol": 3.6, "HSE06": 5.19, "DD-PBE0": 5.84}}, "definitions": "A cell's barrier is the highest top on the lowest chain of hops found that takes the guest from its lowest site to a site at least 10 Å away, and counts from the lowest site. The search, in r²SCAN, pulled the guest from the low sites in many directions, ran elastic bands between some of them, converged the saddles that mattered, and relaxed to both sides of each. The other methods were run only at the first site and r²SCAN's one or two highest tops, so they can miss their own highest. It's that atom's own barrier, with no field and no other defect. The charge is the whole cell's, and the barrier has no correction for its images. The film's strain energy is that of its atoms as they stand, with the guest taken away, over the untouched film. Its lasting change compares the last site with the first, each emptied and relaxed. Two of the film's atoms count as bonded up to 0.33 Å over their covalent radii's sum, unless both are Si, Ge, B or P and they share two or more N, O or C neighbours. A bond is listed as broken or made only if their distance also changes by over 0.5 Å, and a metal's contacts with metals, Si or Ge aren't listed.", "this_charge's_mean_energy_over_the_stablest_at_mid-gap_eV": {"HSE06": 0.62}, "mean_barrier_eV": {"r²SCAN": 2.46, "r²SCAN+rVV10": 2.48, "PBEsol": 2.64, "HSE06": 2.56, "DD-PBE0": 2.56}, "methods_spread_percent_of_r²SCAN's": 7, "methods_agree_on_the_cells'_order": true, "rates": {"about": "log₁₀ of the rate a second of such a move, from each method's mean barrier, with an assumed prefactor of 10¹³ a second, no field, and the film and the charge unchanged. An error of 0.2 eV is 1.5 powers of ten at 400 °C.", "100 °C": {"r²SCAN": -20.2, "r²SCAN+rVV10": -20.5, "PBEsol": -22.7, "HSE06": -21.6, "DD-PBE0": -21.6, "r²SCAN's_slowest_and_fastest_cells": [-20.5, -20.1]}, "400 °C": {"r²SCAN": -5.4, "r²SCAN+rVV10": -5.6, "PBEsol": -6.8, "HSE06": -6.2, "DD-PBE0": -6.2, "r²SCAN's_slowest_and_fastest_cells": [-5.6, -5.3]}}, "by_cell": {"cell 1": {"search": "12 paths that a learned potential proposed, 245 pulls and 20 bands met 158 sites and 42 converged saddles, in 12,280 force calls, of which the last 4,209 gained little or nothing.", "barrier_eV": {"r²SCAN": 2.48, "r²SCAN+rVV10": 2.51, "PBEsol": 2.68, "HSE06": 2.56, "DD-PBE0": 2.56}, "r²SCAN": {"lowest_site": {"film's_bonds_changed": {"broken": {"La–O": 2}}, "neighbours_Å": "O 2.14, O 2.16, O 2.16, O 2.19, Hf 2.71, La 2.85", "guest's_Bader_charge_e": 0.18, "cell's_moment_μB": 0, "highest_filled_level": {"over_the_film's_valence_edge_eV": 1.99, "share_on_the_guest": 0.67}, "film's_strain_energy_eV": 1.27, "atoms_within_3.6_Å_of_the_guest_xyz": "O -0.97 1.63 -0.98; O 0.58 -1.91 0.81; O -1.67 -0.94 -1.00; O 1.62 1.26 0.78; Hf 2.04 -0.69 1.64; O -2.23 -0.33 1.55; Hf -2.70 0.77 -0.13; La -0.18 -0.33 -2.82; La -0.13 2.67 1.64; Hf 2.76 1.10 -1.05; O 3.16 -0.74 -0.13; La -1.83 -2.70 0.53; O 0.89 -0.75 3.38; Hf -1.21 -0.46 3.34; O 2.10 0.59 -2.84"}, "highest_top": {"distance_from_the_lowest_site_Å": 3.9, "film's_bonds_changed_since_then": {"broken": {"La–O": 2}, "made": {"La–O": 2}}, "neighbours_Å": "O 2.02, O 2.24, O 2.34, La 2.55, La 2.76", "guest's_Bader_charge_e": 0.19, "cell's_moment_μB": 0.0, "guest's_Hirshfeld_moment_μB": 0.03, "highest_filled_level": {"over_the_film's_valence_edge_eV": 1.78, "share_on_the_guest": 0.68}, "lowest_empty_level": {"over_the_film's_valence_edge_eV": 3.44, "share_on_the_guest": 0.57}, "film's_strain_energy_eV": 1.76, "atoms_within_3.6_Å_of_the_guest_xyz": "O 0.29 0.90 1.78; O -1.17 1.75 -0.79; O 1.60 -1.30 1.10; La -0.70 -2.05 1.35; La 1.03 1.15 -2.29; Hf -0.24 2.66 0.75; O -1.25 -0.05 -2.63; O 1.51 2.55 -0.23; O -1.00 -2.92 -0.90"}, "hops": [{"top_eV": 2.04, "neighbours_at_the_top_Å": "O 2.11, O 2.15, O 2.26, O 2.52, La 2.68, La 2.75", "next_site_eV": 0.52, "neighbours_there_Å": "O 2.05, O 2.09, O 2.20, O 2.22, La 2.77, La 2.85, La 2.93", "guest_moves_Å": 3.6, "film's_largest_move_Å": 0.7, "lesser_sites_passed": 3}, {"top_eV": 2.48, "neighbours_at_the_top_Å": "O 2.02, O 2.24, O 2.34, La 2.55, La 2.76", "next_site_eV": 0.53, "neighbours_there_Å": "O 2.05, O 2.12, O 2.12, O 2.36, La 2.55", "guest_moves_Å": 3.1, "film's_largest_move_Å": 0.4, "lesser_sites_passed": 3}, {"top_eV": 1.5, "neighbours_at_the_top_Å": "O 2.13, O 2.18, O 2.19, La 2.59, Hf 2.68", "next_site_eV": 0.03, "neighbours_there_Å": "O 2.12, O 2.15, O 2.16, O 2.19, Hf 2.56, La 2.79", "guest_moves_Å": 5.1, "film's_largest_move_Å": 0.5, "lesser_sites_passed": 5}, {"top_eV": 1.17, "top_is": "the highest point of a pull or a band, as no saddle converged", "neighbours_at_the_top_Å": "O 1.98, O 2.12, O 2.32, La 2.77", "next_site_eV": 0.58, "neighbours_there_Å": "O 2.18, O 2.25, O 2.27, O 2.28, La 2.85, La 2.93", "guest_moves_Å": 2.8, "film's_largest_move_Å": 0.6, "lesser_sites_passed": 1}, {"top_eV": 2.1, "neighbours_at_the_top_Å": "O 2.01, O 2.02, O 2.53, O 2.58, Hf 2.65, La 2.73, La 2.77", "next_site_eV": 0.92, "neighbours_there_Å": "O 2.12, O 2.13, O 2.18, O 2.26, Hf 2.45", "guest_moves_Å": 5.1, "film's_largest_move_Å": 0.9, "lesser_sites_passed": 5}, {"top_eV": 2.06, "neighbours_at_the_top_Å": "O 2.03, O 2.08, O 2.15, Hf 2.58, Hf 2.61, O 2.64, La 2.85", "next_site_eV": 1.71, "neighbours_there_Å": "O 2.02, O 2.08, O 2.20, O 2.25, Hf 2.59, O 2.60, Hf 2.60, La 2.80", "guest_moves_Å": 1.7, "film's_largest_move_Å": 0.7, "lesser_sites_passed": 1}], "film's_bonds_changed_at_the_end": {"broken": {"La–O": 2}, "made": {"La–O": 3}}, "lasting_change_in_the_film_eV": 0.0}}, "cell 2": {"search": "8 paths that a learned potential proposed, 234 pulls and 18 bands met 130 sites and 43 converged saddles, in 10,723 force calls, of which the last 4,058 gained little or nothing.", "barrier_eV": {"r²SCAN": 2.45, "r²SCAN+rVV10": 2.45, "PBEsol": 2.6, "HSE06": 2.56, "DD-PBE0": 2.56}, "r²SCAN": {"lowest_site": {"film's_bonds_changed": "none", "neighbours_Å": "O 2.08, O 2.10, O 2.14, O 2.19, La 2.94", "guest's_Bader_charge_e": 0.13, "cell's_moment_μB": 0, "highest_filled_level": {"over_the_film's_valence_edge_eV": 1.67, "share_on_the_guest": 0.66}, "film's_strain_energy_eV": 0.81, "atoms_within_3.6_Å_of_the_guest_xyz": "O -1.20 -1.28 -1.12; O -0.73 -1.12 1.62; O 0.93 0.58 -1.83; O 0.94 1.36 1.43; Hf 2.22 1.53 -0.46; Hf -2.55 -0.85 0.56; Hf -0.95 2.16 1.47; La 1.66 -0.93 2.24; Hf -0.04 -1.10 -2.83; O 3.22 -0.05 0.37; O -2.82 1.13 1.16; La -0.22 -3.30 0.29; O -1.51 3.05 -0.24"}, "highest_top": {"distance_from_the_lowest_site_Å": 7.8, "film's_bonds_changed_since_then": {"broken": {"La–O": 1}, "made": {"La–O": 1}}, "neighbours_Å": "O 2.07, O 2.11, O 2.17, La 2.52, O 2.55, La 2.75", "guest's_Bader_charge_e": 0.32, "cell's_moment_μB": 0.0, "guest's_Hirshfeld_moment_μB": 0.01, "highest_filled_level": {"over_the_film's_valence_edge_eV": 1.8, "share_on_the_guest": 0.59}, "lowest_empty_level": {"over_the_film's_valence_edge_eV": 3.05, "share_on_the_guest": 0.58}, "film's_strain_energy_eV": 1.21, "atoms_within_3.6_Å_of_the_guest_xyz": "O 1.85 -0.68 0.62; O -1.62 -0.87 -1.03; O -1.30 1.30 1.17; La 0.09 2.37 -0.84; O 1.23 0.56 -2.17; La 0.02 -2.73 -0.30; Hf -2.82 0.48 -0.06; Hf 2.73 -0.33 -1.18; La -0.98 -0.36 3.03; O -0.65 -2.52 2.04; O -2.29 2.04 -1.26; O -3.11 -0.80 1.53"}, "hops": [{"top_eV": 2.42, "neighbours_at_the_top_Å": "O 2.10, O 2.16, O 2.21, Hf 2.59, La 2.74, La 3.05", "next_site_eV": 1.18, "neighbours_there_Å": "O 2.06, O 2.16, O 2.20, O 2.22, Hf 2.52", "guest_moves_Å": 2.8, "film's_largest_move_Å": 0.7, "lesser_sites_passed": 3}, {"top_eV": 1.96, "neighbours_at_the_top_Å": "O 1.97, O 2.15, O 2.25, O 2.58, La 2.77, Hf 2.78", "next_site_eV": 1.22, "neighbours_there_Å": "O 2.02, O 2.08, O 2.10, La 2.26, Hf 3.27", "guest_moves_Å": 1.4, "film's_largest_move_Å": 1.0}, {"top_eV": 1.87, "neighbours_at_the_top_Å": "O 2.06, O 2.06, O 2.34, O 2.35, La 2.49", "next_site_eV": 0.38, "neighbours_there_Å": "O 2.02, O 2.07, O 2.13, O 2.17, Hf 2.67, Hf 2.69, La 3.33", "guest_moves_Å": 1.6, "film's_largest_move_Å": 0.7, "lesser_sites_passed": 1}, {"top_eV": 2.41, "neighbours_at_the_top_Å": "O 1.99, O 2.13, O 2.43, O 2.54, La 2.78, La 2.79", "next_site_eV": 1.12, "neighbours_there_Å": "O 2.09, O 2.10, O 2.11, O 2.23, La 2.54", "guest_moves_Å": 2.9, "film's_largest_move_Å": 0.5, "lesser_sites_passed": 2}, {"top_eV": 2.45, "neighbours_at_the_top_Å": "O 2.07, O 2.11, O 2.17, La 2.52, O 2.55, La 2.75", "next_site_eV": 0.54, "neighbours_there_Å": "O 2.10, O 2.12, O 2.19, O 2.43, La 2.64", "guest_moves_Å": 3.8, "film's_largest_move_Å": 1.2, "lesser_sites_passed": 6}, {"top_eV": 2.03, "neighbours_at_the_top_Å": "O 2.08, O 2.10, La 2.59, O 2.60, La 2.96", "next_site_eV": 1.89, "neighbours_there_Å": "O 2.17, O 2.27, O 2.31, O 2.32, La 2.68, La 2.85, La 2.93", "guest_moves_Å": 4.3, "film's_largest_move_Å": 0.7, "lesser_sites_passed": 5}], "film's_bonds_changed_at_the_end": "none", "lasting_change_in_the_film_eV": 0.0}}}, "run_times": ["further relaxations at one charge, in r²SCAN at the searches' cutoff, in our DFT code, 2 runs (111 atoms): 122 to 145 s each on one H100.", "a stretch of the search for hops, in r²SCAN at the searches' cutoff, in our DFT code, 4 runs (111 atoms): 509 to 1,038 s each on one H100.", "searches for saddles and their ends with a learned potential, and not DFT, 4 runs (111 atoms): 533 to 596 s each on one shared H100.", "saddles from proposed paths, in r²SCAN at the searches' cutoff, in our DFT code, 2 runs (111 atoms): 265 to 444 s each on one H100.", "bands that could complete a lower chain, in r²SCAN at the searches' cutoff, in our DFT code, 2 runs (111 atoms): 82 to 118 s each on one H100.", "single points in r²SCAN, with the search for lower states, in our DFT code, 6 runs (110 to 111 atoms): 354 to 2,689 s each on 8 vCPUs (AMD EPYC 9755).", "single points in r²SCAN, then r²SCAN+rVV10, then PBEsol, with the search for lower states, in our DFT code, 5 runs (111 atoms): 799 to 2,637 s each on 8 vCPUs (AMD EPYC 9755).", "single points in HSE06, then DD-PBE0, with the search for lower states, in our DFT code, 5 runs (111 atoms): 45 to 100 s each on one H100.", "relaxations of the film with the guest taken out, in r²SCAN at the searches' cutoff, in our DFT code, 2 runs (110 atoms): 357 to 477 s each on 4 vCPUs (AMD EPYC 9755)."]}